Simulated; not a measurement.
{"formula": "Zr5Ga2Si", "space_group": "I4/mcm", "property": "relaxed structure and formation energy", "method": {"name": "r²SCAN", "program": "dft", "known_error": "On alloys and other crystals with few anions or none in our tests, it missed measured formation enthalpies by 0.05 eV per atom and volumes by 1.5% on average. Its competing phases and elements may have used any of our builds. Put on one zero, their energies agreed within 0.13 meV per atom in nine of ten, but about one magnetic run in fifty ended in another state."}, "notes": ["A learned potential took the relaxation's first steps, and DFT finished it. No distortion of lower symmetry was looked for, except any that an order of spins or orbitals brings, so the crystal may be unstable against one.", "The hull is built from a list of measured and predicted phases of these elements, in the same method. Most of those were relaxed by a learned potential and then loosely by DFT, which in a few left the potential's cell as it was.", "In our tests the cohesive energies of 22 transition metals missed by 0.4 eV per atom on average, and a compound carries its elements' errors in proportion.", "The states at the Fermi level are averaged over about 0.1 eV.", "A label such as Zr1 counts that element's sites, in the structure's order.", "The formation energy is relative to ω-Zr (lower in r²SCAN than its usual form), α-Ga and diamond Si.", "Our list of phases has no other structure of this formula, so none was compared.", "r²SCAN can give a metal moments that are too large, or that the real one lacks, and can choose the wrong order."], "structure": {"cell": {"a": 7.138, "c": 12.557}, "sites": [["Zr", "4c", 0, 0, 0], ["Zr", "16l", 0.1689, 0.6689, 0.1515], ["Ga", "8h", 0.3717, 0.8717, 0], ["Si", "4a", 0, 0, 0.25]], "relaxed_in": "r²SCAN", "before_relaxation": {"source": "a calculated one from the Alexandria database", "space_group": "I4/mcm", "cell": {"a": 7.173, "c": 12.399}, "sites": [["Zr", "4c", 0, 0, 0], ["Zr", "16l", 0.1632, 0.6632, 0.154], ["Ga", "8h", 0.3685, 0.8685, 0], ["Si", "4a", 0, 0, 0.25]]}}, "values": {"formation_energy_eV_per_atom": -0.62, "energy_above_hull_meV_per_atom": 77, "cohesive_energy_eV_per_atom": 5.47, "band_gap_eV": 0.0, "states_at_fermi_level_per_eV_per_atom": 0.75, "unenhanced_sommerfeld_coefficient_mJ_per_K2_per_mol_of_atoms": 1.76, "density_g_per_cm3": 6.47, "volume_Å3_per_atom": 19.99, "magnetic_order": "ferromagnetic", "kind_of_order_is_decided_in_this_method": true, "net_moment_μB_per_formula_unit": 3.45, "dimensions_of_bonding": 3, "is_polar": false, "nearest_neighbours_Å": {"Ga–Ga": 2.59, "Zr–Ga": 2.79, "Zr–Si": 2.93}, "neighbours": {"Zr1": "4 Ga at 2.81 Å, 2 Si at 3.14 Å and 8 Zr at 3.26 Å", "Zr2": "3 Ga (1 at 2.79 and 2 at 2.86 Å), 2 Si at 2.93 Å and 11 Zr at 2.97 to 3.80 Å", "Ga": "1 Ga at 2.59 Å and 8 Zr (2 at 2.79, 2 at 2.81 and 4 at 2.86 Å)", "Si": "10 Zr (8 at 2.93 and 2 at 3.14 Å)"}, "lowest_mixture_of_other_formulas": [{"formula": "Zr3Ga2", "space_group": "P4/mbm", "share_of_atoms": 0.625, "formation_energy_eV_per_atom": -0.619, "structure_is_from": "the Materials Project"}, {"formula": "Zr2Si", "space_group": "I4/mcm", "share_of_atoms": 0.375, "formation_energy_eV_per_atom": -0.827, "structure_is_from": "the Materials Project"}], "energy_above_that_mixture_meV_per_atom": 77}, "run_times": {"relaxation_and_ground_state": ["The learned potential PET-MAD, first guess at the structure, which DFT may not use (16 atoms): 25 s on 4 vCPUs (AMD EPYC).", "r²SCAN single point, 6 runs (16 atoms): from 14 s (5×5×5 k-mesh, light settings) to 50 s (5×5×5 k-mesh, spin-polarised, light settings) on 4 vCPUs (Intel Xeon), summing to 3.6 min.", "r²SCAN single point, 15 runs (spin-polarised): from 9 s (16 atoms, 5×5×5 k-mesh, light settings) to 97 s (64 atoms, 32 k-points, light settings) on 16 vCPUs, summing to 9.2 min.", "r²SCAN relaxation, 3 runs (spin-polarised): from 15 s (16 atoms, 147 k-points, 6 steps) to 1.7 min (32 atoms, 64 k-points, 5 steps) on 16 vCPUs, summing to 2.8 min.", "r²SCAN single point, 2 runs (16 atoms, 5×5×5 k-mesh, spin-polarised, light settings): 35 to 55 s each on 16 vCPUs.", "r²SCAN single point with band energies (16 atoms, 288 k-points, bands at 94 k-points, spin-polarised): 24 s on 16 vCPUs (AMD EPYC).", "Together these used 4.0 vCPU-hours."]}}